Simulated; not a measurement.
{"formula": "SrDyF5", "space_group": "C2/c", "property": "effective masses", "method": {"name": "r²SCAN without spin–orbit coupling or phonons, as the bare bands' conductivity masses, averaged over each edge's carriers at 300 K", "program": "Our DFT code and BoltzTraP2 26.3.1"}, "notes": ["A carrier's mass is the harmonic mean over directions.", "The distance to the next band is the least at one k-point, among the states within 0.1 eV of the edge.", "Real 4f levels, which are left out, can lie within the gap, and then take the place of a band edge.", "The remaining notes are on the crystal's structure and ground state.", "Dy is calculated as trivalent, with its 4f electrons held in the core, so their moment and levels are left out. Its PAW file is pslibrary's, regenerated with an added f projector that was set by agreement with VASP.", "The gap in r²SCAN is usually too narrow, but the 4f levels that are left out, above all Pr's and Tb's, can really lie inside a wide gap, and make the real one narrower still."], "caution": "Some of these results are doubtful; see the notes after them.", "structure": {"cell": {"a": 4.281, "b": 15.641, "c": 5.667, "beta": 93.21}, "sites": [["Sr", "4e", 0, 0.1764, 0.25], ["Dy", "4e", 0, 0.4239, 0.25], ["F", "4e", 0, 0.876, 0.25], ["F", "8f", 0.0082, 0.3107, 0.001], ["F", "8f", 0.2353, 0.4618, 0.6024]], "relaxed_in": "r²SCAN", "starting_structure": "a calculated one from the Alexandria database"}, "values": {"electron_mass_mₑ": 0.83, "electron_masses_by_direction_mₑ": {"along b": 0.75, "normal to the bc plane": 0.77, "along c": 1.0}, "electron_density_of_states_mass_mₑ": 0.78, "effective_density_of_conduction_states_at_300_K_per_cm3": 1.7e+19, "conduction_bottom_at": "Γ", "distance_to_the_next_conduction_band_eV": 0.48, "hole_mass_mₑ": 4.3, "hole_masses_by_direction_mₑ": {"at 21° from a": 2.4, "at 14° from [101]": 5.7, "along b": 10}, "hole_density_of_states_mass_mₑ": 3.9, "effective_density_of_valence_states_at_300_K_per_cm3": 1.9e+20, "valence_top_at": "Γ", "distance_to_the_next_valence_band_eV": 0.15}, "ground_state": {"method": "r²SCAN", "program": "our DFT code", "energy_above_hull_meV_per_atom": 17, "magnetic_order_without_4f_moments": "none"}, "notes_on_the_results": {"on_the_method": {"known_error": "We have no test on bands as narrow as its holes', whose masses depend strongly on the functional, and whose real carriers often hop as small polarons."}}, "run_times": {"this_property": ["Our DFT code, r²SCAN single point with band energies, 5 runs (14 atoms, 48 k-points): from 5 s (bands at 94 k-points) to 12 s (bands at 320 k-points) on 16 vCPUs, summing to 43 s.", "BoltzTraP2, band interpolation and Boltzmann transport (14 atoms, 9 bands, 498 irreducible k-points): 8 s on 4 vCPUs (Intel Xeon).", "Together these used 12 vCPU-minutes."]}}